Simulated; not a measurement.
{"formula": "Pd6Zn5As", "space_group": "Immm", "property": "relaxed structure and formation energy", "method": {"name": "r²SCAN", "program": "dft", "known_error": "On alloys and other crystals with few anions or none in our tests, it missed measured formation enthalpies by 0.05 eV per atom and volumes by 1.5% on average. Its competing phases and elements may have used any of our builds. Put on one zero, their energies agreed within 0.13 meV per atom in nine of ten, but about one magnetic run in fifty ended in another state."}, "notes": ["DFT took every step of the relaxation. No distortion of lower symmetry was looked for, except any that an order of spins or orbitals brings, so the crystal may be unstable against one.", "The hull is built from a list of measured and predicted phases of these elements, in the same method. Most of those were relaxed by a learned potential and then loosely by DFT, which in a few left the potential's cell as it was.", "In our tests the cohesive energies of 22 transition metals missed by 0.4 eV per atom on average, and a compound carries its elements' errors in proportion.", "The states at the Fermi level are averaged over about 0.1 eV.", "A label such as Pd1 counts that element's sites, in the structure's order.", "The formation energy is relative to fcc Pd (ferromagnetic in r²SCAN, unlike the real metal; the moments lower that metal by about 10 meV per Pd atom), hcp Zn and black As (not its usual form).", "Our list of phases has no other structure of this formula, so none was compared."], "structure": {"cell": {"a": 4.29, "b": 6.196, "c": 12.887}, "sites": [["Pd", "4g", 0, 0.2522, 0], ["Pd", "8l", 0, 0.2476, 0.3343], ["Zn", "2b", 0, 0.5, 0.5], ["Zn", "4i", 0, 0, 0.1658], ["Zn", "4j", 0.5, 0, 0.3253], ["As", "2c", 0.5, 0.5, 0]], "relaxed_in": "r²SCAN", "before_relaxation": {"source": "a calculated one from the Alexandria database", "space_group": "Immm", "cell": {"a": 4.269, "b": 6.471, "c": 12.824}, "sites": [["Pd", "4g", 0, 0.2538, 0], ["Pd", "8l", 0, 0.2459, 0.3347], ["Zn", "2b", 0, 0.5, 0.5], ["Zn", "4i", 0, 0, 0.1653], ["Zn", "4j", 0.5, 0, 0.3247], ["As", "2c", 0.5, 0.5, 0]]}}, "values": {"formation_energy_eV_per_atom": -0.489, "energy_above_hull_meV_per_atom": 67, "cohesive_energy_eV_per_atom": 3.39, "band_gap_eV": 0.0, "states_at_fermi_level_per_eV_per_atom": 0.32, "unenhanced_sommerfeld_coefficient_mJ_per_K2_per_mol_of_atoms": 0.77, "density_g_per_cm3": 10.09, "volume_Å3_per_atom": 14.27, "magnetic_order": "none", "dimensions_of_bonding": 3, "is_polar": false, "nearest_neighbours_Å": {"Pd–Zn": 2.58, "Pd–As": 2.63}, "neighbours": {"Pd1": "2 As at 2.64 Å, 6 Zn (4 at 2.65 and 2 at 2.73 Å) and 6 Pd (4 at 3.03, 1 at 3.07 and 1 at 3.12 Å)", "Pd2": "7 Zn at 2.58 to 2.66 Å, 1 As at 2.63 Å and 6 Pd at 3.03 to 3.13 Å", "Zn1": "8 Pd at 2.65 Å, 4 Zn at 3.03 Å and 2 As at 3.10 Å", "Zn2": "8 Pd (6 at 2.65 and 2 at 2.66 Å) and 6 Zn (2 at 2.97, 2 at 3.03 and 2 at 3.10 Å)", "Zn3": "8 Pd (2 at 2.58, 4 at 2.64 and 2 at 2.73 Å), 4 Zn (2 at 2.97 and 2 at 3.10 Å) and 2 As at 3.11 Å", "As": "8 Pd (4 at 2.63 and 4 at 2.64 Å) and 6 Zn (2 at 3.10 and 4 at 3.11 Å) [AsPd₈ cube]"}, "lowest_mixture_of_other_formulas": [{"formula": "PdZn", "space_group": "P4/mmm", "share_of_atoms": 0.833, "formation_energy_eV_per_atom": -0.596, "structure_is_from": "the Materials Project"}, {"formula": "PdAs2", "space_group": "Pa-3", "share_of_atoms": 0.091, "formation_energy_eV_per_atom": -0.345, "structure_is_from": "the Materials Project"}, {"formula": "Pd7As3", "space_group": "R-3", "share_of_atoms": 0.076, "formation_energy_eV_per_atom": -0.376, "structure_is_by_analogy": true}], "energy_above_that_mixture_meV_per_atom": 67}, "notes_on_the_results": {"notes": ["No lower state came from starting with parallel spins."]}, "run_times": {"relaxation_and_ground_state": ["The learned potential PET-MAD, first guess at the structure, which DFT may not use (12 atoms): 17 s on 4 vCPUs (AMD EPYC).", "r²SCAN single point, 9 runs (12 atoms): from 20 s (48 k-points, spin-polarised) to 47 s (192 k-points, spin-polarised, light settings) on 4 vCPUs (Intel Xeon), summing to 4.5 min.", "r²SCAN single point (12 atoms, 540 k-points): 11 s on 16 vCPUs (Intel Xeon).", "r²SCAN relaxation, 5 runs (12 atoms): from 7 s (120 k-points, 5 steps) to 30 s (243 k-points, 7 steps) on 16 vCPUs, summing to 94 s.", "r²SCAN single point with band energies (12 atoms, 243 k-points, bands at 220 k-points): 27 s on 16 vCPUs (Intel Xeon).", "Together these used 54 vCPU-minutes."]}}